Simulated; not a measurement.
{"title": "H* → H(g), at a surface In atom on H-covered InN(0001)", "sort": "desorption of a radical", "process": "epitaxy on InN from the vapour, or its doping, pretreatment or contamination", "equation": "H* → H(g)", "surface": "H-covered InN(0001): the face that ends in In. Three top atoms in four bear H. The site is two neighbouring top atoms (In and In), which each bear H. The step takes place at the first of those two atoms. In the equation, * marks a group on the surface.", "series": [{"series": "desorption of a radical, as the crystal changes (reaction: H* → H(g); face: (0001); cover of the other sites: H; other atom's group: H)", "what_changes": "the crystal", "here": "InN, at a surface In atom, with one top atom in four uncovered"}, {"series": "desorption of a radical, as the reaction changes (crystal: InN; face: (0001); cover of the other sites: H; other atom's group: H; at a surface In atom, with one top atom in four uncovered)", "what_changes": "the reaction", "here": "H* → H(g)"}, {"series": "desorption of a radical, as the face changes (reaction: H* → H(g); crystal: InN; cover of the other sites: H; other atom's group: H)", "what_changes": "the face", "here": "(0001), at a surface In atom, with one top atom in four uncovered"}], "method": {"slab": "The slab has 8 atomic layers, and was built at the bulk's r²SCAN+rVV10 lattice constants. Its lowest two layers are held, as is the underside's ending of H on three dangling bonds in four and BF₃ on the fourth. The top's reconstruction and cover were chosen, and weren't tested against others. For this record DFT relaxed all but the 45 held atoms of the slab's 126 (In₄₈B₃N₄₈H₁₈F₉), in a periodic cell of 12.25 by 12.25 Å at 120° (1.30 nm²) that is 25 Å high.", "dft": "Plane-wave PAW DFT in our DFT code, with a cutoff of 570 eV (around which the plane waves fade out), a 2×2 mesh of k-points shifted from Γ by 0.5 and 0.5 of a step, Gaussian smearing of 0.02 eV and a dipole correction. Each gas is one molecule in a box, at the same cutoff. Structures were converged on r²SCAN+rVV10's own forces, to 0.03 eV/Å unless a doubt says otherwise, by our optimiser, in which a learned potential only chooses the next point. Each energy is then a single point with a search for lower electronic states, magnetic ones included. The values in HSE06-D3(BJ), rev-vdW-DF2, RPBE and ωB97M-V are such single points on r²SCAN+rVV10's structures, and not those methods' own minima or saddles. RPBE has no dispersion term, so can put a state that dispersion binds, as it does a large adsorbed molecule, far too high.", "search": "Where a state's sites or forms were searched, that was done with the potential PET-MAD (PET-MAD-S 1.6, learned from r²SCAN without spin), with D3(BJ) added. DFT relaxed the lowest few, and its lowest is given, passing over any that were seen to have split or swapped atoms. A lower form may exist."}, "known_errors": ["Too few measurements were found to check this sort of step. Against the measured barrier to methyl's desorption from GaAs(001), whose face and coverage needn't be ours, r²SCAN+rVV10 was 0.37 eV too low (19% of its size). On the same structures the error was 0.26 eV (13%) in HSE06-D3(BJ), 0.36 eV (18%) in rev-vdW-DF2, 0.74 eV (38%) in RPBE.", "On our structures, mostly of non-metals, VASP's single points repeated 133 of r²SCAN+rVV10's barriers to 0.008 eV on average (1% of their mean size), and 159 reaction energies to 0.012 eV (1%). A finer k-mesh moved such values by under 0.01 eV on average (under 1%), and by 0.17 eV at most.", "Energies are electronic ones, extrapolated to no smearing, with no zero-point, thermal or entropy terms and no spin–orbit coupling. They hold for this slab and coverage, and the slab's size wasn't varied for this case."], "values": [{"quantity": "desorption energy", "definition": "The energy that it takes to break the In–H bond and carry the radical to the gas, with the surface relaxed before and after. No path between the two was calculated.", "eV": {"r²SCAN+rVV10": 2.53, "HSE06-D3(BJ)": 2.52, "rev-vdW-DF2": 2.5, "RPBE": 2.33}, "agreement": "The slab's 3 methods with dispersion agree on the sign, and span 0.03 eV, or 1% of r²SCAN+rVV10's value. RPBE, without dispersion, has the same sign as r²SCAN+rVV10."}], "notes": ["In HSE06-D3(BJ) the total moment of the state “the surface after” doesn't fit the number of electrons, since levels are partly filled over the k-points. A state with a gap may lie lower in that method."], "states": {"about": "All of these are r²SCAN+rVV10's, unless a key names another method. An atom's number is its place in the cell, and a bonded neighbour is any atom within about 1.3 times the sum of the covalent radii, which at a saddle can be a mere contact. Atoms' moments are Hirshfeld's. A slab's gap and edges are those of the whole thin slab at its k-points, surface states and underside included, so they aren't the material's own. Those points omit Γ, so they can overstate even the slab's gap, and serve only to compare states. The dipole is the whole cell's, and is positive where its positive end is on top.", "each": [{"state": "the surface before", "formula": "In₄₈B₃N₄₈H₁₈F₉", "forms_relaxed_by_dft": 2, "bonded_neighbours_Å": {"In6": "H125 1.73, N17 2.18, N16 2.20, N20 2.20", "H125": "In6 1.73"}, "bader_charges_e": {"In6": 1.39, "H125": -0.34}, "gap_eV": {"r²SCAN+rVV10": 1.37, "HSE06-D3(BJ)": 1.99}, "band_edges_from_the_vacuum_eV": {"r²SCAN+rVV10": {"highest_filled": -6.63, "lowest_empty": -5.27}, "HSE06-D3(BJ)": {"highest_filled": -7.07, "lowest_empty": -5.08}}, "dipole_e_Å": 0.76, "positions_Å": "In6 4.06 3.54 17.40; N16 5.13 1.80 16.56; N17 2.04 3.54 16.58; N20 5.12 5.27 16.56; H125 4.11 3.54 19.13"}, {"state": "the surface after", "formula": "In₄₈B₃N₄₈H₁₇F₉", "forms_relaxed_by_dft": 2, "bonded_neighbours_Å": {"In6": "N17 2.09, N16 2.11, N20 2.11"}, "bader_charges_e": {"In6": 1.45}, "gap_eV": {"r²SCAN+rVV10": 0.0, "HSE06-D3(BJ)": 0.0}, "dipole_e_Å": 1.08, "positions_Å": "In6 4.06 3.54 16.89; N16 5.15 1.76 16.57; N17 1.99 3.54 16.56; N20 5.15 5.32 16.57"}, {"state": "H in the gas", "formula": "H", "bonded_neighbours_Å": {"H1": "none"}, "bader_charges_e": {"H1": 0.0}, "moments_muB": {"molecule": 1.0, "H1": 1.0}}]}, "run_times": ["relaxations with the learned potential PET-MAD and D3(BJ), 2 runs (125 to 126 atoms): 32 to 37 s each on 8 vCPUs (AMD EPYC, Intel Xeon).", "r²SCAN+rVV10 relaxation in our DFT code, with the learned potential PET-MAD choosing the steps, 4 runs (125 to 126 atoms): 82 to 420 s each on 16 vCPUs (AMD EPYC, Intel Xeon).", "r²SCAN+rVV10 single point in our DFT code, with a search for lower electronic states, 4 runs (125 to 126 atoms): 273 to 783 s each on 16 vCPUs (AMD EPYC 9755, Intel Xeon, Intel Xeon 6975P-C).", "rev-vdW-DF2 single point in our DFT code, with a search for lower electronic states, 2 runs (125 to 126 atoms): 160 to 229 s each on 16 vCPUs (Intel Xeon, Intel Xeon 6975P-C).", "RPBE single point in our DFT code, with a search for lower electronic states, 2 runs (125 to 126 atoms): 130 to 136 s each on 16 vCPUs (AMD EPYC, Intel Xeon 6975P-C).", "HSE06-D3(BJ) single point in our DFT code, with a search for lower electronic states, 2 runs (125 to 126 atoms): 31 s each on one H100.", "ωB97M-V single point in our DFT code, with a search for lower electronic states (126 atoms): 75 s on one H100.", "r²SCAN+rVV10 relaxation of a molecule in our DFT code, with the learned potential PET-MAD choosing the steps (1 atoms): 53 s on 8 vCPUs (AMD EPYC).", "r²SCAN+rVV10 single point of a molecule in our DFT code, with a search for lower electronic states (1 atoms): 44 s on 8 vCPUs (AMD EPYC).", "rev-vdW-DF2 single point of a molecule in our DFT code, with a search for lower electronic states (1 atoms): 23 s on 8 vCPUs (AMD EPYC).", "RPBE single point of a molecule in our DFT code, with a search for lower electronic states (1 atoms): 16 s on 8 vCPUs (AMD EPYC).", "HSE06-D3(BJ) single point of a molecule in our DFT code, with a search for lower electronic states (1 atoms): 15 s on 8 vCPUs (AMD EPYC).", "ωB97M-V single point of a molecule in our DFT code, with a search for lower electronic states (1 atoms): 34 s on 8 vCPUs (AMD EPYC)."]}